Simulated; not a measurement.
{"step": "SiH3SiH2SiH2* → SiH3SiH2* + SiH2*", "face": "PtSi(011)", "about": "Part of a network of reactions for the thermal atomic layer deposition of PtSi on itself. The slab was cut from the crystal at rev-vdW-DF2's lattice (a = 5.657, b = 3.626, c = 5.967 Å), and is 8.2 Å thick, with its lowest 50% of atoms held and Si outermost. In rev-vdW-DF2 it had the lowest surface energy of 37 endings of 9 low-index faces that aren't polar, each in its smallest cell, at chemical potentials midway between those of the film's equilibria with its two neighbouring solids. In rev-vdW-DF2's tests of this slab with Cl, CO and an adatom, a finer k-mesh than the energies' moved an energy of adsorption by up to 0.02 eV (1.4%), and more held layers by 0.11 eV (9.7%), where the percentages are of those energies' mean size.", "method": "Plane-wave PAW DFT in our DFT code. rev-vdW-DF2 made the structures and vibrations, from starts that learned potentials proposed, and r²SCAN+rVV10, optB88-vdW and RPBE are single points on those structures. optB88-vdW is close kin to rev-vdW-DF2, so their agreement shows little, and RPBE has no dispersion, so it binds large fragments too weakly. A star marks what is adsorbed. Each fragment is alone in its cell on a clean face, where a film that grows is crowded and rough. Energies are electronic, with no zero-point energy unless they say so. The slab is Pt48Si48, with its lowest 48 atoms held, in a cell of 1.58 nm² by 27.5 Å, with a dipole correction. Its k-mesh is 2×2 shifted for structures and 2×2 shifted for energies, which are extrapolated from a Gaussian smearing of 0.2 eV. Each energy had a search for lower electronic states. rev-vdW-DF2's also tested for a magnet, and the other methods have spin only where it found one. Wavenumbers are with the slab held still, so by the reduced mass the stretch of a bond to one of its atoms is too low, by up to about half where that atom is much the lighter. Reactants and products are each at their lowest found, and apart, from runs that aren't among those timed here. Atoms count as bonded within 1.22 times the sum of their covalent radii plus 0.1 Å, and hollows of different stacking aren't told apart.", "search": "The learned potential PET-MAD began 18 scans and 40 guesses with the bonds half made, and refined the lowest, which it also tried at 24 other places. Another learned potential climbed from 32 copies of the lowest tops. DFT tried 4 of the lowest paths, and a lower one may exist. Moves between sites and conformers are taken to be faster than the step. One calculator jumped between all these structures, which is the likely cause of any warning on its trajectory's energy.", "known_errors": ["Against 15 barriers of small molecules on Ru, Rh, Ir and NiAl, derived from measurements (three are those of functionals that match molecular beams, one of them RPBE), the mean absolute error was 0.41 eV (46% of the mean size) in rev-vdW-DF2, 0.50 (55%) in r²SCAN+rVV10, 0.35 (39%) in optB88-vdW and 0.16 (18%) in RPBE. On average rev-vdW-DF2 put the 7 from the gas 0.56 eV (77%) too low, the 5 splittings on the surface 0.29 eV (31%) too low and the 3 recombinations 0.28 eV (22%) too high. In rev-vdW-DF2, 29 differences between them of over 0.2 eV (0.87 on average) were 58% off, and 86% had the right sign. So rev-vdW-DF2 missed our pass mark (0.2 eV and 25%, with differences under 50% off and 85% right in sign). RPBE met it. Trends between faces are barely tested. No measured case had a halogen, a precursor or a large ligand, or was on Mo or a silicide.", "A random 162 steps were searched again on PET-MAD alone, about three times as hard and from another seed. In rev-vdW-DF2 its top was over 0.1 eV lower (about 14% of a typical barrier) in 24, and that much higher in 11. Only 10 of the lower ones were converged saddles that lead to the products, and those were at most 0.5 eV lower.", "As a test of the program alone, VASP made r²SCAN+rVV10 single points on the same structures for 1099 steps of smaller fragments without spin. Its barriers differed from our DFT code's by a mean 0.004 eV (0.6% of their mean size), and by at most 0.03."], "outcome": "The top is a saddle that was converged on DFT's forces, with a negative curvature along its mode. DFT relaxations from its two sides gave the structures before and after it. Those could stop at 0.05 eV/Å, so either may be a shelf and no true minimum.", "top_above_the_reactants_eV": {"rev-vdW-DF2": 0.59, "r²SCAN+rVV10": 0.67, "optB88-vdW": 0.7, "RPBE": 0.87, "range": "0.28 eV, 40% of their mean size (0.11 eV without RPBE)"}, "reaction_energy_eV": {"rev-vdW-DF2": -0.48, "r²SCAN+rVV10": -0.58, "optB88-vdW": -0.41, "RPBE": -0.28, "range": "0.30 eV, 69% of their mean size (0.17 eV without RPBE)", "signs": "agree"}, "rates": {"about": "By transition-state theory, at kT/h over the highest in free energy of the top and the two sides, with no tunnelling, diffusion or count of equivalent paths. Where two fragments meet, a constant is per site, and is to be multiplied by both coverages. The adsorbate's atoms vibrate harmonically on a rigid slab, with imaginary modes and those under 50 cm⁻¹ raised to that, which understates the entropy of what is loosely bound.", "°C": [200, 300, 400], "forward": {"rev-vdW-DF2_zero_point_change_to_the_top_eV": -0.04, "rev-vdW-DF2_prefactor_over_the_top_at_300_°C_per_s": "1.6e+12", "log10_rate_constant_per_s": {"rev-vdW-DF2": [6.3, 7.4, 8.1], "r²SCAN+rVV10": [5.5, 6.7, 7.6], "optB88-vdW": [5.1, 6.4, 7.3], "RPBE": [3.4, 4.9, 6.0], "range": [2.9, 2.5, 2.1], "range_without_RPBE": [1.2, 1.0, 0.8]}}, "backward": {"rev-vdW-DF2_zero_point_change_to_the_top_eV": -0.04, "rev-vdW-DF2_prefactor_over_the_top_at_300_°C_per_s": "6.0e+12", "log10_rate_constant_per_s": {"rev-vdW-DF2": [1.8, 3.7, 5.1], "r²SCAN+rVV10": [-0.1, 2.1, 3.7], "optB88-vdW": [1.3, 3.4, 4.8], "RPBE": [1.0, 3.0, 4.5], "range": [1.9, 1.6, 1.4], "range_without_RPBE": [1.9, 1.6, 1.4]}}}, "in_rev-vdW-DF2": {"apart": {"SiH3SiH2SiH2*": "Si to 1 Si", "SiH2*": "Si to 1 Pt and 1 Si", "SiH3SiH2*": "Si to 1 Si"}, "along_the_path": {"before": {"eV_against_the_top_on_the_structures_mesh": -0.1, "parting_Si1–Si4_Å": 2.39, "bonded": "Si to 1 Pt"}, "top": {"eV_against_the_top_on_the_structures_mesh": 0.0, "parting_Si1–Si4_Å": 2.59, "bonded": "Si to 1 Pt and 2 Si; Si to 1 Si"}, "after": {"eV_against_the_top_on_the_structures_mesh": -1.0, "parting_Si1–Si4_Å": 3.88, "bonded": "Si to 1 Pt and 1 Si; Si to 1 Si"}}, "at_the_top": {"bonds_to_the_slab_Å": {"Si1–Pt(s)": [2.4], "Si1–Si(s)": [2.78, 2.93], "Si4–Si(s)": [2.56]}, "own_bonds_Å": {"Si1–H2": 1.5, "Si1–H3": 1.51, "Si1–Si4": 2.59, "Si4–H5": 1.52, "Si4–H6": 1.5, "Si4–Si7": 2.35, "Si7–H8": 1.5, "Si7–H9": 1.49, "Si7–H10": 1.49}, "bader_charge_e": 0.4, "bader_charges_e": {"Si1": 1.67, "Si4": 1.13, "Si7": 2.0}, "work_function_eV": {"clean": 5.07, "with_it": 4.96}, "d_band_centre_of_the_bonded_atoms_when_clean_eV": -3.28, "largest_move_of_a_slab_atom_Å": 0.15, "wavenumbers_cm-1": "105i 40 57 79 102 127 143 219 282 302 401 426 442 479 509 583 638 643 834 880 900 907 916 1955 2050 2099 2104 2134 2151 2156", "structure_Å": "Si1 0.00 0.00 1.20; H2 0.09 -1.35 1.84; H3 1.23 0.73 1.68; Si4 -1.34 1.81 2.49; H5 -0.93 0.74 3.50; H6 -0.55 3.00 2.95; Si7 -3.64 2.12 2.84; H8 -3.92 2.24 4.31; H9 -4.08 3.36 2.14; H10 -4.41 0.95 2.30; Pt(s) -0.32 0.33 -1.16; Si(s) -1.21 2.38 0.00; Si(s) -2.42 -0.82 0.09"}}, "run_times": ["a search for a fragment's poses with the learned potential PET-MAD (106 atoms): 234 s on 16 vCPUs (AMD EPYC).", "a search for a step's saddles with the learned potential PET-MAD (106 atoms): 1,558 s on 16 vCPUs (AMD EPYC).", "rev-vdW-DF2 search for a saddle and its ends in our DFT code, with the learned potential PET-MAD choosing the steps, 2 runs (106 atoms): 479 to 1,252 s each on 16 vCPUs (AMD EPYC).", "rev-vdW-DF2 relaxation of a slab in our DFT code (96 atoms): 43 s on 16 vCPUs (AMD EPYC).", "rev-vdW-DF2 single point on a slab in our DFT code, with a search for lower electronic states, 3 runs (96 to 106 atoms): 36 to 480 s each on 16 vCPUs (AMD EPYC, Intel Xeon).", "r²SCAN+rVV10 single point on a slab in our DFT code, with a search for lower electronic states, 2 runs (96 to 106 atoms): 139 to 167 s each on 16 vCPUs (AMD EPYC).", "optB88-vdW single point on a slab in our DFT code, with a search for lower electronic states, 2 runs (96 to 106 atoms): 32 to 39 s each on 16 vCPUs (AMD EPYC).", "RPBE single point on a slab in our DFT code, with a search for lower electronic states, 2 runs (96 to 106 atoms): 25 to 31 s each on 16 vCPUs (AMD EPYC).", "searches for saddles and their ends with a learned potential, and not DFT (106 atoms): 18 s on one shared H100.", "rev-vdW-DF2 force constants of an adsorbate by finite differences in our DFT code, 2 runs (106 atoms): 494 to 577 s each on 16 vCPUs (AMD EPYC)."]}